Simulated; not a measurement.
{"formula": "SnS", "space_group": "Pnma", "property": "core-level binding energy in X-ray photoemission", "of": {"line": "S 2p3/2"}, "method": {"name": "HSE06 without the valence electrons' spin–orbit coupling, with a core electron taken out of one atom in a supercell of 64 atoms, and the valence electrons relaxed (ΔSCF)", "program": "dft", "known_error": "In our tests without moments, this calculation in HSE06 missed 25 measured lines of B to Ti by 0.45 eV on average, mostly on the low side."}, "notes": ["The hole leaves the supercell charged. The DFT code adds 0.14 eV for its periodic images, with the electrons' permittivity of 11.4 to 13.3 that it gives in r²SCAN.", "Counted from the valence band's top, an energy tells as much of that top as of the atom's charge, and a spectrum that is counted from the Fermi level would lie higher.", "The energies are the calculation's own, with no measured line to set their scale. In the supercell, the DFT code's search for a lower state of the electrons was off. Satellites, vibrations and surfaces are left out."], "caution": "The crystal's structure or ground state is in some doubt; see the notes after the results.", "values": {"binding_energy_from_the_valence_band_top_eV": 160.83, "counted_from": "the valence band's top"}, "structure": {"cell": {"a": 11.176, "b": 3.956, "c": 4.444}, "sites": [["Sn", "4c", 0.1186, 0.25, 0.1289], ["S", "4c", 0.3501, 0.25, 0.0154]], "relaxed_in": "r²SCAN+rVV10", "starting_structure": "a measured one from the Crystallography Open Database"}, "ground_state": {"method": "r²SCAN+rVV10", "program": "dft", "energy_above_hull_meV_per_atom": 0, "magnetic_order": "none"}, "notes_on_the_results": {"notes": ["The same calculation in plain r²SCAN gives 163.03 eV. Part of that difference is the core's own, and alike in all of the element's crystals.", "The energies include +0.06 eV, by which a finer search of the k-points moves their zero in the ground state's own functional.", "The remaining notes are on the crystal's structure and ground state.", "At its size, the gap in r²SCAN+rVV10 is typically 20 to 40% too narrow, by our tests, and can be under half the real one."]}, "run_times": {"this_property": ["HSE06 single point (8 atoms, 72 k-points): 15 s on 16 vCPUs (AMD EPYC).", "r²SCAN DFPT permittivity and Born charges with their ground state (8 atoms, 168 k-points, 440-point k-mesh for the density and further k-points of its own for the field's response): 51 s on 16 vCPUs (AMD EPYC).", "pydefect, image-charge correction: 2 s on 4 vCPUs (AMD EPYC).", "HSE06 ΔSCF core-level binding energy from a ground state and a spin-polarised core-hole run (64 atoms, 9 k-points): 61 min on 32 vCPUs (Intel Xeon).", "r²SCAN+rVV10 single point (8 atoms, 72 k-points): 7 s on 4 vCPUs (AMD EPYC).", "r²SCAN single point (8 atoms, 72 k-points): 6 s on 4 vCPUs (AMD EPYC).", "r²SCAN ΔSCF core-level binding energy from a ground state and a spin-polarised core-hole run (64 atoms, 9 k-points): 2.2 min on 16 vCPUs (AMD EPYC).", "Together these used 33 vCPU-hours."]}}